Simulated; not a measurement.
{"formula": "Rb2NaAl6F21", "space_group": "C2", "property": "point defect", "of": {"defect": "interstitial H"}, "method": {"name": "HSE06 supercell at one k-point, with the atoms held where r²SCAN left them after a search in PBEsol, and corrected for its size", "program": "VASP 6.6.1, with our DFT code for the band gap and the permittivities, and pydefect 0.10.1 for the correction", "known_error": "Hydrogen's levels were 0.09 eV from measured ones on average in eight semiconductors, though in wide gaps it came out deep where a shallow state is also seen."}, "notes": ["Only its likeliest places were calculated, so a lower one may have been missed. Only the nearest neighbours are listed, so longer bonds may be left out.", "The remaining notes are on the crystal's structure and ground state.", "The gap of a halide in r²SCAN is typically 25 to 35% too narrow, by our tests."], "caution": "Some of these results are doubtful; see the notes after them.", "structure": {"cell": {"a": 12.044, "b": 6.975, "c": 10.149, "beta": 113.2}, "sites": [["Rb", "4c", 0.1368, 0, 0.9067], ["Na", "2a", 0, 0.4787, 0], ["Al", "4c", 0.0635, 0.4651, 0.6909], ["Al", "4c", 0.1867, 0.2154, 0.31], ["Al", "4c", 0.1867, 0.716, 0.307], ["F", "2b", 0, 0.5127, 0.5], ["F", "4c", 0.0347, 0.6489, 0.2861], ["F", "4c", 0.0526, 0.2839, 0.3397], ["F", "4c", 0.1075, 0.2239, 0.1252], ["F", "4c", 0.1231, 0.4222, 0.8757], ["F", "4c", 0.1402, 0.717, 0.12], ["F", "4c", 0.1454, 0.9647, 0.3118], ["F", "4c", 0.1603, 0.2833, 0.6641], ["F", "4c", 0.1754, 0.6495, 0.712], ["F", "4c", 0.2308, 0.4656, 0.3133], ["F", "4c", 0.2305, 0.7045, 0.4989]], "relaxed_in": "r²SCAN", "starting_structure": "a measured one from the Crystallography Open Database"}, "values": {"host_band_gap_eV": 9.56, "stable_charges": [1, -1], "further_charges_may_be_stable": true, "transition_levels": [{"charges": "+1/-1", "above_valence_band_eV": 6.94, "below_conduction_band_eV": 2.63}]}, "ground_state": {"method": "r²SCAN", "program": "our DFT code", "energy_above_hull_meV_per_atom": 1, "magnetic_order": "none"}, "notes_on_the_results": {"notes": ["By its imaginary polar vibration the perfect crystal would distort at 0 K, and these numbers are for the undistorted form.", "Charges from +1 to −1 were calculated, in a supercell of 90 atoms whose images lie 10.1 Å apart. There, at one mean-value k-point, away from Γ, VASP relaxed eleven defect structures with PBEsol, and then, with r²SCAN, the best at each charge that the defect held. A relaxation stops, often at its first step in the second functional, once it is predicted to gain under 4 meV more in the first or 8 meV in the second, and that gain is counted. One that runs out of steps may have up to 50 meV left. The size correction (after Kumagai and Oba) uses a static permittivity taken as 4.8 to 11.6 by axis. In our DFT code's perturbation theory with r²SCAN a polar vibration is imaginary, at 26i cm⁻¹, so the crystal has no static permittivity of its own, and that vibration is taken as real and very soft.", "VASP then ran HSE06 on three of the defect's structures and on the perfect cell, with the atoms held. Those are the states that were stable in r²SCAN or might become so, and the hybrid hasn't tested any other charge. The valence-band top is the perfect cell's highest level, moved by r²SCAN's step from its k-point to the true top, and the gap of 9.6 eV is HSE06's by our DFT code.", "As the Fermi level rises through the gap, the defect's charge goes from +1 to −1. (+1/−1) lies 6.94 eV above the valence-band top and 2.63 eV below the conduction-band bottom. It takes more than one electron at once, but there the charge 0 lies 0.10 eV higher, so near that a negative U isn't shown.", "Counting from the valence-band top, the study from r²SCAN's energies, in the same gap, has (+1/0) at 6.84 eV; (0/−1) at 6.91 eV.", "At a charge of +1, it has 2 F at 1.15 Å. At a charge of −1, it has 1 Al at 1.62 Å and 1 Na at 2.35 Å, and one F atom has moved 1.2 Å away from it.", "At a charge of +1 at least one starting structure didn't settle, or rearranged the whole cell, and is left out.", "HSE06 often makes so wide a gap too narrow, by a few tenths of an eV or, in the widest, by over 2 eV, so levels may lie further from one edge or both than is given, and one just inside the true gap may be missed."]}, "run_times": {"this_property": ["Our DFT code, r²SCAN single point (30 atoms, 24 k-points): 17 s on 4 vCPUs (Intel Xeon).", "Our DFT code, HSE06 single point with band energies (30 atoms, 15 k-points, bands at 1 k-point): 96 s on 16 vCPUs (AMD EPYC).", "Our DFT code, r²SCAN single point with band energies (30 atoms, 63 k-points, bands at 4 k-points): 12 s on 16 vCPUs (AMD EPYC).", "Our DFT code, r²SCAN DFPT Γ-point phonons, permittivity and Born charges with their ground state (30 atoms, 24 k-points, further k-points of its own for the field's response): 72 s on 16 vCPUs (AMD EPYC).", "pydefect, finite-size charge corrections, 13 runs: 2 to 3 s each on 4 vCPUs, summing to 28 s.", "Its runs, timed or not, include those on the perfect crystal, and the semilocal search for the defect's structures."]}}